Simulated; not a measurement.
{"formula": "UOI3", "space_group": "C2/m", "property": "refractive index and optical absorption", "method": {"name": "r²SCAN+rVV10 by independent particles, moved to HSE06's gap, without excitons, local fields, phonons or spin–orbit coupling", "program": "dft", "known_error": "We have no test on magnets, and in our tests on 54 other crystals with direct gaps over 1.2 eV, it missed the refractive index measured below the gap by 3% on average."}, "notes": ["Spin–orbit coupling, which is left out, splits a partly filled f shell, and may change the gap and this spectrum markedly.", "The onsets share the error of HSE06's gap. We have no test on such magnets, and in our tests on four magnetic dioxides of actinides HSE06 missed the measured gap by 0.3 eV on average.", "The remaining notes are on the crystal's structure and ground state.", "A partly filled 5f shell has several states in r²SCAN, and a calculation can end in one that is up to 0.1 eV per atom above the lowest, with another gap and another ranking of the magnetic orders.", "The ground state's moments on uranium are the spins alone, without the orbital moments that spin–orbit coupling brings. The real moments on uranium, and their order, may be quite different, or they may vanish.", "r²SCAN puts the filled 5f levels of uranium too high and the empty ones too low, so the real gap may be much wider than r²SCAN's, as it was by 1.5 to 2 eV in our tests of three dioxides.", "With spin–orbit coupling a gap in r²SCAN+rVV10 is usually too narrow, so it needn't be nearer the real one than the gap without.", "r²SCAN+rVV10 can choose the wrong magnetic order, or give one to a crystal that really has none."], "caution": "The crystal's structure or ground state is in some doubt; see the notes after the results.", "structure": {"cell": {"a": 18.675, "b": 4.052, "c": 10.299, "beta": 118.8}, "sites": [["U", "4i", 0.1978, 0, 0.3276], ["O", "4i", 0.2752, 0, 0.5816], ["I", "4i", 0.0424, 0, 0.3249], ["I", "4i", 0.3383, 0, 0.2824], ["I", "4i", 0.3808, 0, 0.9378]], "relaxed_in": "r²SCAN+rVV10", "starting_structure": "a guess, made by putting other elements into another crystal's structure, and relaxing or resizing it with learned potentials"}, "values": {"refractive_index_at_long_wavelengths": 2.51, "electronic_permittivity": 6.29, "refractive_index_at_589_nm": 2.99, "refractive_index_at_589_nm_by_polarisation": {"at 38° from c": 2.77, "at 14° from b": 2.79, "at 7° from a": 3.36}, "birefringence_at_long_wavelengths": 0.332, "birefringence_at_589_nm": 0.592, "abbe_number": null, "onset_of_direct_absorption_at_1_per_μm_eV": 1.47, "onset_above_band_gap_eV": 0.08, "onset_of_direct_absorption_at_10_per_μm_eV": 2.08, "direct_absorption_at_589_nm_per_μm": 11, "efficiency_of_an_ideal_solar_cell_0.5_μm_thick_by_direct_absorption_percent": 30.5}, "ground_state": {"method": "r²SCAN+rVV10", "program": "dft", "energy_above_hull_meV_per_atom": 0, "magnetic_order": "antiferromagnetic"}, "notes_on_the_results": {"notes": ["Every transition is moved up by 0.78 eV, which makes the least direct gap 1.40 eV, as in HSE06. That is also its band gap, to within 0.02 eV.", "The transition across r²SCAN+rVV10's least direct gap is forbidden or nearly so: its Kane energy 2|p|²/m is under 0.01 eV. The first transition at that point whose mean Kane energy is 1 eV or more lies 2.38 eV higher.", "The polarisations' onsets lie close together: their spread, from where one reaches 1 per μm to where all do, is 0.08 eV.", "Up to 8 eV, the mean ε₂, smoothed by 0.1 eV, has peaks of 5.8 at 2.7 eV and 3.3 at 5.6 eV.", "Light of 589 nm lies above the direct gap, so the index there is the real part of a complex one, which we haven't tested and which can change fast with the wavelength. The mean index doesn't rise from 656 nm to 486, where it is 2.97 and 2.93, so it has no Abbe number.", "Sunlight (AM1.5G) offers 33.2 mA/cm² above the band gap of 1.39 eV, of which a film 500 nm thick on a mirror, with no reflection at its front, absorbs 30.3. With only the radiative loss of a perfect absorber with that gap, a film's efficiency would be 30.5%. That is as uncertain as the absorption near the edge.", "The shift exceeds the gap that it corrects, so the strength of the absorption near the edge is uncertain. Where that absorption is strong, the index is uncertain too, even at long wavelengths. In a magnet one shift for all transitions is crude, and those within an ion's own shell, which colour many such crystals, are missing. Its magnetic order, with its orbitals, has less symmetry than the given structure, and so adds to any difference between polarisations. Domains, or warmth, would average that part out. Local fields would lower the index and the absorption most for light polarised perpendicular to its chains. With uranium, spin–orbit coupling could lower the edge by anything from almost nothing to about 1.2 eV, and no value from this spectrum is corrected for that. If p, d or f levels of uranium and I form a band edge, spin–orbit coupling mixes them, which can brighten a weak or forbidden transition, though not one that parity forbids. r²SCAN+rVV10 misplaces the f levels of uranium, so the transitions from or to them are unreliable.", "The remaining notes are on the crystal's structure and ground state.", "Relaxing the crystal in its magnetic order failed or led to another order, so its structure is not its own minimum.", "A distortion to a lower symmetry strains the crystal by up to 0.4% and shifts atoms by up to 0.10 Å, which is averaged out in the structure that is given.", "The ground state's band edges weren't searched for again with spin–orbit coupling, so its gap with that may be too wide."]}, "run_times": {"this_property": ["r²SCAN+rVV10 relaxation (40 atoms, 36 k-points, spin-polarised, 2 steps): 30 min on 16 vCPUs (AMD EPYC).", "r²SCAN+rVV10 single point with band energies, 2 runs (40 atoms, 36 k-points, spin-polarised): 3.3 min (bands at 46 k-points) and 4.9 min (bands at 96 k-points) on 16 vCPUs (AMD EPYC).", "HSE06 single point with band energies, 2 runs (40 atoms, 4 k-points, bands at 3 k-points, spin-polarised): 3.2 to 3.4 h each on 32 vCPUs (Intel Xeon).", "PBEsol+U single point, 2 runs (40 atoms, 4 k-points, spin-polarised): 97 s to 11 min each on 16 vCPUs.", "PBEsol+U search for the lowest filling of the orbitals (40 atoms, 4 k-points, spin-polarised, light settings): 23 min on 16 vCPUs (Intel Xeon).", "r²SCAN+rVV10 single point with independent-particle optics, with its SCF unconverged, 2 runs (40 atoms, 36 k-points, spin-polarised): 85 min (1 k-point for the optics, 162 empty bands) and 2.6 h (328 empty bands) on 16 vCPUs (Intel Xeon).", "r²SCAN+rVV10 single point with independent-particle optics (40 atoms, 36 k-points, 328 empty bands, k·p interpolation between the k-points, spin-polarised): 4.3 h on 32 vCPUs (Intel Xeon).", "r²SCAN+rVV10 single point with independent-particle optics (40 atoms, 36 k-points, 1 k-point for the optics, 162 empty bands, spin-polarised): 87 min on 16 vCPUs (Intel Xeon).", "Together these used 458 vCPU-hours."]}}